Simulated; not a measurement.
{"formula": "MgTa2Pt9", "space_group": "P4/mmm", "property": "optical response and colour of a metal", "method": {"name": "r²SCAN", "program": "dft", "known_error": "In our tests on 21 metals, its reflectance near 633 nm missed the measured one by 4 percentage points in the median, but by 19 to 28 in copper, TiN and AuAl₂, and in an earlier test by 38 in VN."}, "notes": ["The spectrum is that of independent particles, without local fields or spin–orbit coupling. The free electrons' damping isn't calculated, but taken as 0.1 eV. The transitions between bands are smeared by 0.1 eV, and their lifetimes, which would smooth peaks and dips, are left out.", "A reflectance is a flat surface's at normal incidence, and the colour is that of its mirror reflection in daylight. They and ε are means over polarisations. The film is free-standing and has that mean ε, and the sunlight is AM1.5G. The sphere is far smaller than the wavelength, and a value for a range is a mean over photon energy. The dip is the lowest clear local minimum from 390 to 750 nm, and its place is only rough.", "The lowest plasmon is taken as the first energy at which ε₁ rises through zero with an ε₂ under 2, or under 5 if that zero is sharp."], "values": {"unscreened_plasma_energy_of_free_electrons_eV": 2.02, "polarisation_of_plasmon_and_onset": "none, as they are those of the mean ε", "lowest_plasmon_eV": null, "interband_onset_eV": null, "reflectance_percent": {"450 nm": 63, "550 nm": 57, "633 nm": 58, "650 nm": 57}, "permittivity_at_633_nm": {"ε1": 19, "ε2": 34}, "dip_in_reflectance": {"wavelength_nm": 720, "reflectance_percent": 55}, "interband_ε2": {"0.5 eV": 10, "0.75 eV": 18, "1 eV": 32, "1.25 eV": 38, "1.5 eV": 34, "2 eV": 34, "3 eV": 28, "5 eV": 7.9}, "colour_CIELAB": {"L*": 80, "a*": 2, "b*": -4, "C*": 5}, "sunlight_absorbed_by_an_opaque_piece_percent": 42, "daylight_through_a_10_nm_film_percent": 12, "width_of_hyperbolic_range_eV": 0.0, "absorption_of_a_small_sphere_in_water_um2_per_um3": {"400 to 700 nm": 6.8, "700 to 1350 nm": 2.4}, "mean_interband_ε2_from_800_to_2500_nm": 28}, "structure": {"cell": {"a": 3.966, "c": 11.842}, "sites": [["Mg", "1a", 0, 0, 0], ["Ta", "2g", 0, 0, 0.3255], ["Pt", "1c", 0.5, 0.5, 0], ["Pt", "2e", 0, 0.5, 0.5], ["Pt", "2h", 0.5, 0.5, 0.336], ["Pt", "4i", 0, 0.5, 0.1715]], "relaxed_in": "r²SCAN", "starting_structure": "a calculated one from the Alexandria database"}, "ground_state": {"method": "r²SCAN", "program": "dft", "energy_above_hull_meV_per_atom": 16, "magnetic_order": "none"}, "notes_on_the_results": {"notes": ["The free electrons' plasma energy is 2.02 eV (2.0 across c and 2.1 along c). The mean ε₁ first rises through zero at 0.27 eV, but with an ε₂ of 24 that is too damped to count as a plasmon. The mean ε has no plasmon up to 24 eV.", "Up to 8 eV, the mean ε₂ of the transitions between bands has local peaks of 39 at 1.2 eV and 38 at 2.6 eV. It is already over 1 at 0.3 eV, the lowest energy that is looked at, so no onset is given.", "The absorption of a small sphere of it in water has no strong, clear peak between 0.5 and 5 eV, but rises to 65 μm² per μm³ by 5 eV. The sphere's plasmon needs ε₁ near −3.5 and a small ε₂.", "From 2.94 eV to 3.17 eV, ε₁ is negative for one polarisation and positive for another, and that is the widest of several such stretches. But to count as hyperbolic it has to be larger in size than ε₂ in both, and no such range is 0.05 eV wide. Within that stretch it comes nearest at 3.08 eV, where ε is −4.5 + 26i across c and 2.9 + 29i along c."]}, "run_times": {"this_property": ["r²SCAN single point with independent-particle optics (12 atoms, 324 k-points, 162-point k-mesh for the optics, 213 bands, k·p interpolation between the k-points): 3.1 min on 4 vCPUs (AMD EPYC)."]}}